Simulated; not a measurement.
{"formula": "HfSnF6", "space_group": "C2/m", "property": "orbital make-up of the electronic states", "method": {"name": "r²SCAN, with Löwdin's projections of the states", "program": "our DFT code", "known_error": "In our tests on 61 crystals, our DFT code and VASP agreed within 0.05 eV on a centre and 1 point on a share nine times in ten, but another choice of orbitals often changes a share by 10 to 60% of itself, and typically moves a centre by 0.1 eV, or by 0.3 for an early metal's d and 0.7 for a metal's p."}, "notes": ["Our DFT code projects the states on free atoms' orbitals, made orthogonal by Löwdin's method, and our own script averages over energy, so counts and shares are approximate.", "A shell's centre is the mean energy of the middle 80% of its filled states, over all its element's atoms, and its marks are the means around their 10% and 90% points. Its count includes its share of the bonds, so a formally empty shell has one too.", "What a shell has below the lowest energy that is counted, as in the 2s bands of N, O and F, is left out, so its count can be short.", "Energies are from the valence-band top, and states are counted down to −12 eV, or −17 for Sn 5s. A shell may have gaps between its marks, so its centre is a mean and needn't be a level. Weight in a distant band can pull a mark far out, and the centre too.", "The shares of the highest filled and the lowest empty state are means over any states that are degenerate with them. Those within 0.3 eV can differ, since a flatter band nearby can outweigh that state.", "The rest of the states lies in shells that aren't named, such as most elements' outer s, or in no orbital, as between the atoms. Most metals' empty p shells aren't projected on, so their neighbours' counts and shares take in part of that weight.", "These states are calculated without spin–orbit coupling, which would split Hf 5d and Sn 5p.", "The remaining notes are on the crystal's structure and ground state.", "The gap of a halide in r²SCAN is typically 25 to 35% too narrow, by our tests.", "With spin–orbit coupling a gap in r²SCAN is usually too narrow, so it needn't be nearer the real one than the gap without."], "caution": "The crystal's structure or ground state is in some doubt; see the notes after the results.", "values": {"filled_shells": {"Hf 5d": {"electrons_per_atom": 1.4, "centre_eV": -4.77, "lower_mark_eV": -5.8, "upper_mark_eV": -3.7}, "Sn 5s": {"electrons_per_atom": 1.9, "centre_eV": -2.78, "lower_mark_eV": -6.9, "upper_mark_eV": -0.2}, "Sn 5p": {"electrons_per_atom": 0.6, "centre_eV": -4.94, "lower_mark_eV": -5.7, "upper_mark_eV": -3.6}, "F 2p": {"electrons_per_atom": 5.6, "centre_eV": -3.91, "lower_mark_eV": -5.5, "upper_mark_eV": -3.0}}, "shares_within_0.3_eV_of_the_valence_band_top_percent": {"Sn 5s": 55, "F 2p": 39, "Hf 5d": 2, "the rest": 4}, "shares_within_0.3_eV_of_the_conduction_band_bottom_percent": {"Sn 5p": 67, "Hf 5d": 13, "F 2p": 3, "the rest": 17}, "shares_of_the_highest_filled_state_percent": {"Sn 5s": 55, "F 2p": 42, "the rest": 3}, "shares_of_the_lowest_empty_state_percent": {"Sn 5p": 69, "Hf 5d": 11, "F 2p": 2, "the rest": 18}}, "structure": {"cell": {"a": 10.568, "b": 6.23, "c": 6.101, "beta": 125.18}, "sites": [["Hf", "2a", 0, 0, 0], ["Sn", "2d", 0, 0.5, 0.5], ["F", "4i", 0.2268, 0, 0.1563], ["F", "8j", 0.0351, 0.2275, 0.262]], "relaxed_in": "r²SCAN", "starting_structure": "a calculated one from the Alexandria database"}, "ground_state": {"method": "r²SCAN", "program": "our DFT code", "energy_above_hull_meV_per_atom": 75, "magnetic_order": "none"}, "notes_on_the_results": {"notes": ["The remaining notes are on the crystal's structure and ground state.", "The crystal's relaxation moved far from the starting structure.", "The crystal lies 75 meV per atom above another structure of this formula, one built by analogy with a form of ZrSnF₆, in space group P2/c."]}, "run_times": {"this_property": ["Our DFT code, r²SCAN single point with density of states (8 atoms, 5×5×5 k-mesh, 11×11×11 k-mesh for the density of states): 17 s on 16 vCPUs (AMD EPYC)."]}}